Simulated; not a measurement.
{"material": "amorphous SiO₂/largely crystalline HfO₂ with an oxide layer of Dy, at 10.9×10¹⁴ cations/cm²", "family": "thinner and thicker dipole layers between amorphous silica and largely crystalline hafnia", "design": {"dopant": "Dy", "codopant": null, "share": 50, "cations": 12}, "added_cations_1e14_per_cm2": {"Dy": 10.88}, "method": "Learned potentials made this structure. NEP89 quenched the two films, and PET-MAD relaxed them, and then, with every mass set to 25 u, melted the middle of the stack at 5000 K, held it at 3200 K for 4.5 ps, cooled it to 1400 K in 9 ps and then to 100 K, and relaxed it. r²SCAN in our DFT code at 500 eV (PAW, Γ point, dipole correction) then relaxed it for up to 12 steps, towards 0.12 eV/Å. Atoms tagged 0 stayed where the potentials put them, and those tagged 2 moved as one body. The undoped stacks' and crystalline oxides' values were calculated beforehand in our DFT code, with the same PAW files. A threshold shift is the vacuum step of a blank, which is the same stack with a layer of HfO₂, less this stack's. The learned potential is poor for open 4f shells, so it melted Y in place of Dy, and only the DFT relaxation tells the two apart. There Dy is trivalent, with its 4f electrons held in the core, so their levels are left out of the gap. The blank's layer has as many cations as this one. What HSE06 adds to the blank is taken from a blank with eight. No cell was tested for whether bonds still join the silica to the hafnia.", "check_against_measurements": "At this dose the method failed its check. With La, Al and Y, mean shifts from the blank were 0.37 V off, where predicting no shift gives 0.29, though the three came out in the measured order. From the stack with no layer, which wasn't the check's zero, they were 0.20 V off. The measured values were interpolated or scaled from other doses, and the other elements and quantities are unchecked at this one. Measured with Dy alone, in other stacks: about −0.25 V from a 1 nm cap, of which an unknown share reached the interface (Van Elshocht et al., Journal of Vacuum Science and Technology B 27, 209, 2009).", "limits": "There is no silicon channel, gate metal or fixed charge, and the layer was put at the interface by hand. The potentials have no explicit long-range electrostatics. PET-MAD's energies favour large dipoles more than r²SCAN's do, so it probably exaggerates differences between layers. The slab's free faces can set its gap. The melt's height is fixed by an assumed volume for each oxide, which the added thickness mostly repeats.", "note": "This is one small glass. Its step scatters from glass to glass by 0.6 to 1.2 V, depending on the layer, so only the mean of many is a prediction. A state's shares are as our DFT code divides it among the atoms, and another division would give other shares.", "caution": "Some of these results are doubtful; see the notes after them.", "zero_of_the_shifts": "The blank only adds HfO₂ to HfO₂, which should shift nothing, yet its vacuum step lies 0.41 ± 0.05 V from that of the stack with no layer, for an unknown cause. So the zero of these shifts is unsure by about that much, and those from the blank were mostly more negative than the measured ones.", "threshold_shift_of_all_cells_V": {"mean": -0.648, "standard_error": 0.07, "cells": 127, "mean_from_the_stack_with_no_layer": -0.243}, "r2SCAN": {"vacuum_step_hafnia_less_silica_eV": -1.442, "slab_gap_eV": 3.675, "highest_filled_state_shares": {"O": 0.95, "Si": 0.02, "Hf": 0.0, "Dy": 0.03}, "lowest_empty_state_shares": {"O": 0.4, "Si": 0.0, "Hf": 0.6, "Dy": 0.0}, "threshold_shift_V": -0.214, "largest_force_left_eV_per_angstrom": 0.046, "dopants": {"Dy": {"effective_coordination_number": 4.89, "oxygen_bond_angstrom": 2.25, "share_of_its_oxygens_on_Si": 0.47, "share_of_its_oxygens_on_Hf": 0.39}}, "Si_O_Si_bridges": 40, "oxygens_on_one_Si": 16, "O_O_bonds": 0}, "structure_from_the_learned_potentials": {"cell_angstrom": [10.5, 10.5, 31.0], "elements": "O O O O O O O O Si O Si O O O Si O Si O O Si O Si O O Si Si Si O O O Si O O O Si O Si O O O Si O O O O O O O O Si Si Si Si O Si O O O O Si O O Si O Si O Si O O O Si Si Hf O O Hf Hf O O O O Hf O O O O O Hf O Hf O O O O Hf O O Hf O Hf O Hf O O O O O O Hf O O O O Hf Hf Hf O Hf O O Hf O O O Hf O Hf O O O Hf Hf O O Hf O Hf O O O Hf O Hf O Dy O O Dy Dy Dy O O O O O O O O O Dy O O O Dy O Dy Dy O Dy O Dy Dy O Dy", "tags": "001010101101101100101000000111100101010101101000101000101111001110101011212122221212212111121121211212122211222212112122112122122122112111121211111111111111111111111111111111", "positions_angstrom": [[5.346, 7.885, 5.789], [6.791, 5.822, 6.19], [8.716, 7.664, 11.14], [0.037, 2.566, 7.005], [5.007, 6.342, 12.338], [3.437, 4.273, 8.424], [7.581, 5.666, 12.38], [1.665, 0.792, 6.037], [5.293, 7.512, 16.634], [7.14, 2.033, 10.349], [1.586, 2.216, 6.799], [6.92, 4.562, 9.742], [1.284, 9.678, 10.505], [2.336, 8.826, 7.536], [7.986, 0.762, 9.809], [2.141, 3.127, 10.604], [7.77, 0.373, 6.638], [4.191, 5.452, 6.166], [5.721, 3.703, 11.796], [1.474, 7.513, 8.012], [3.817, 7.408, 17.35], [8.383, 5.905, 6.459], [7.542, 0.557, 8.233], [5.347, 9.317, 7.986], [9.937, 8.491, 6.249], [5.214, 8.133, 9.1], [2.143, 9.734, 6.174], [1.004, 1.295, 11.994], [6.405, 7.849, 10.105], [3.908, 8.538, 10.068], [0.174, 0.108, 11.318], [5.153, 6.782, 8.185], [8.458, 3.424, 8.325], [1.2, 6.192, 15.353], [2.932, 2.97, 9.239], [5.364, 7.367, 15.043], [5.375, 6.476, 6.588], [10.005, 6.254, 12.977], [8.534, 5.994, 8.084], [2.395, 8.021, 12.167], [9.028, 3.075, 6.827], [7.623, 1.88, 14.295], [9.422, 5.175, 10.48], [8.937, 9.77, 6.339], [1.289, 3.61, 13.134], [9.098, 7.178, 5.713], [3.725, 9.862, 5.733], [1.899, 6.135, 7.232], [9.587, 0.73, 10.185], [8.52, 4.809, 9.195], [7.342, 8.523, 11.21], [2.922, 4.879, 6.993], [5.168, 9.394, 6.357], [10.449, 7.977, 7.704], [8.133, 2.098, 15.829], [0.84, 8.941, 5.47], [7.451, 10.068, 10.778], [3.478, 2.09, 12.772], [9.912, 9.828, 12.555], [2.044, 2.545, 12.201], [6.382, 10.398, 5.924], [2.355, 1.893, 8.186], [2.323, 8.409, 10.602], [4.62, 2.651, 9.668], [6.099, 0.041, 16.507], [8.192, 1.866, 6.13], [6.036, 3.241, 10.238], [2.261, 3.598, 6.201], [1.697, 7.285, 9.59], [8.988, 4.465, 5.975], [9.002, 6.174, 11.721], [5.985, 5.121, 12.581], [3.913, 2.364, 25.105], [9.55, 9.015, 20.236], [2.624, 4.117, 25.475], [3.74, 2.345, 17.411], [1.248, 4.116, 24.005], [0.126, 9.366, 23.708], [7.905, 5.859, 23.514], [7.9, 9.361, 23.514], [1.454, 2.336, 19.824], [3.91, 9.364, 25.105], [4.375, 5.677, 19.783], [5.379, 5.865, 23.707], [5.064, 7.614, 25.526], [6.703, 4.102, 21.908], [2.652, 9.364, 23.522], [5.457, 4.038, 20.268], [0.66, 7.76, 17.955], [0.155, 4.172, 20.216], [6.723, 2.383, 19.92], [7.87, 7.613, 25.466], [6.688, 0.61, 21.816], [7.026, 5.362, 19.698], [1.247, 7.617, 24.007], [7.05, 7.581, 21.679], [2.619, 0.614, 25.476], [3.014, 9.412, 21.352], [4.065, 7.625, 21.459], [3.916, 5.864, 25.103], [9.219, 0.601, 21.64], [6.499, 4.116, 24.0], [1.616, 9.466, 19.913], [10.31, 7.617, 25.53], [5.066, 4.115, 25.527], [2.622, 7.617, 25.478], [10.249, 4.433, 18.22], [1.504, 4.132, 21.825], [9.158, 9.364, 25.098], [2.655, 5.868, 23.521], [0.128, 2.366, 23.709], [5.374, 9.366, 23.71], [4.02, 4.034, 21.694], [9.16, 2.365, 25.098], [5.487, 0.634, 19.921], [0.169, 0.533, 20.213], [5.062, 0.615, 25.529], [2.806, 2.368, 21.357], [7.868, 0.617, 25.462], [10.308, 0.615, 25.526], [0.534, 7.657, 19.98], [2.384, 0.982, 17.083], [7.871, 4.117, 25.475], [4.264, 9.485, 19.677], [6.491, 0.616, 23.997], [7.902, 2.373, 23.514], [7.948, 9.477, 21.38], [0.131, 5.867, 23.714], [10.313, 4.114, 25.528], [1.524, 0.654, 21.87], [1.245, 0.616, 24.005], [9.16, 5.863, 25.1], [6.856, 9.586, 19.719], [9.643, 6.192, 20.364], [6.494, 7.616, 23.996], [4.056, 0.742, 21.445], [2.988, 5.868, 21.366], [1.672, 5.83, 19.77], [1.523, 7.587, 21.814], [2.654, 2.362, 23.523], [8.017, 5.727, 21.412], [5.376, 2.366, 23.709], [8.13, 2.331, 21.371], [9.222, 4.074, 21.668], [5.276, 2.448, 13.953], [5.916, 9.005, 17.054], [10.316, 0.319, 18.231], [0.9, 8.067, 13.987], [7.425, 6.595, 14.615], [0.037, 4.613, 14.493], [0.424, 9.41, 15.699], [6.416, 6.532, 17.288], [5.639, 0.169, 14.965], [6.749, 8.624, 12.729], [9.539, 2.379, 19.864], [2.845, 8.678, 14.79], [7.775, 0.468, 16.448], [4.205, 2.527, 19.516], [7.384, 3.072, 16.844], [8.047, 10.149, 13.835], [6.073, 4.637, 14.111], [9.728, 2.456, 15.784], [5.371, 0.88, 17.724], [8.074, 4.906, 17.61], [8.799, 5.448, 15.689], [4.383, 8.2, 13.288], [2.287, 9.319, 16.781], [8.402, 8.506, 15.14], [9.396, 9.169, 17.065], [4.537, 2.892, 15.816], [5.452, 7.644, 19.667], [1.918, 5.864, 17.379], [2.283, 3.733, 17.361], [0.517, 2.308, 17.546]]}, "structure_after_r2SCAN": {"cell_angstrom": [10.5, 10.5, 31.0], "elements": "O O O O O O O O Si O Si O O O Si O Si O O Si O Si O O Si Si Si O O O Si O O O Si O Si O O O Si O O O O O O O O Si Si Si Si O Si O O O O Si O O Si O Si O Si O O O Si Si Hf O O Hf Hf O O O O Hf O O O O O Hf O Hf O O O O Hf O O Hf O Hf O Hf O O O O O O Hf O O O O Hf Hf Hf O Hf O O Hf O O O Hf O Hf O O O Hf Hf O O Hf O Hf O O O Hf O Hf O Dy O O Dy Dy Dy O O O O O O O O O Dy O O O Dy O Dy Dy O Dy O Dy Dy O Dy", "tags": "001010101101101100101000000111100101010101101000101000101111001110101011212122221212212111121121211212122211222212112122112122122122112111121211111111111111111111111111111111", "positions_angstrom": [[5.346, 7.885, 5.789], [6.791, 5.822, 6.19], [8.822, 7.691, 10.957], [0.037, 2.566, 7.005], [4.955, 6.384, 12.173], [3.437, 4.273, 8.424], [7.554, 5.777, 12.161], [1.665, 0.792, 6.037], [5.46, 7.542, 16.381], [7.147, 2.057, 10.331], [1.586, 2.216, 6.799], [6.911, 4.577, 9.686], [1.334, 9.737, 10.367], [2.336, 8.826, 7.536], [8.017, 0.801, 9.788], [2.16, 3.148, 10.598], [7.77, 0.373, 6.638], [4.191, 5.452, 6.166], [5.682, 3.765, 11.69], [1.474, 7.513, 8.012], [4.027, 7.419, 17.166], [8.383, 5.905, 6.459], [7.542, 0.557, 8.233], [5.347, 9.317, 7.986], [9.937, 8.491, 6.249], [5.214, 8.133, 9.1], [2.143, 9.734, 6.174], [1.059, 1.288, 11.948], [6.463, 7.895, 10.037], [3.937, 8.555, 10.072], [0.232, 0.135, 11.219], [5.153, 6.782, 8.185], [8.458, 3.424, 8.325], [1.317, 6.215, 15.137], [2.932, 2.97, 9.239], [5.469, 7.368, 14.804], [5.375, 6.476, 6.588], [9.98, 6.28, 12.889], [8.534, 5.994, 8.084], [2.385, 8.098, 12.106], [9.028, 3.075, 6.827], [7.734, 1.928, 14.012], [9.472, 5.14, 10.442], [8.937, 9.77, 6.339], [1.466, 3.587, 13.112], [9.098, 7.178, 5.713], [3.725, 9.862, 5.733], [1.899, 6.135, 7.232], [9.624, 0.787, 10.126], [8.52, 4.809, 9.195], [7.44, 8.534, 11.116], [2.922, 4.879, 6.993], [5.168, 9.394, 6.357], [10.449, 7.977, 7.704], [8.257, 2.13, 15.538], [0.84, 8.941, 5.47], [7.521, 10.112, 10.794], [3.582, 1.987, 12.632], [9.991, 9.805, 12.421], [2.14, 2.502, 12.155], [6.382, 10.398, 5.924], [2.355, 1.893, 8.186], [2.337, 8.453, 10.543], [4.626, 2.621, 9.609], [6.249, 0.059, 16.205], [8.192, 1.866, 6.13], [6.027, 3.247, 10.166], [2.261, 3.598, 6.201], [1.714, 7.287, 9.585], [8.988, 4.465, 5.975], [9.031, 6.213, 11.601], [5.972, 5.204, 12.433], [4.101, 2.328, 24.735], [9.711, 8.982, 19.861], [2.812, 4.081, 25.105], [3.873, 2.363, 17.123], [1.436, 4.079, 23.636], [0.313, 9.33, 23.339], [8.093, 5.823, 23.145], [8.088, 9.324, 23.144], [1.614, 2.304, 19.478], [4.098, 9.328, 24.736], [4.498, 5.616, 19.411], [5.566, 5.828, 23.338], [5.252, 7.578, 25.157], [6.878, 4.072, 21.547], [2.84, 9.328, 23.153], [5.61, 4.01, 19.932], [0.824, 7.738, 17.636], [0.319, 4.147, 19.859], [6.879, 2.364, 19.566], [8.057, 7.576, 25.097], [6.861, 0.574, 21.449], [7.136, 5.375, 19.374], [1.435, 7.58, 23.637], [7.211, 7.556, 21.323], [2.807, 0.578, 25.107], [3.188, 9.38, 20.982], [4.23, 7.58, 21.086], [4.103, 5.828, 24.733], [9.382, 0.567, 21.276], [6.687, 4.079, 23.63], [1.797, 9.43, 19.531], [10.498, 7.58, 25.161], [5.254, 4.078, 25.158], [2.81, 7.581, 25.109], [10.402, 4.395, 17.886], [1.682, 4.103, 21.46], [9.346, 9.328, 24.728], [2.843, 5.832, 23.152], [0.316, 2.33, 23.339], [5.562, 9.33, 23.34], [4.2, 4.007, 21.368], [9.348, 2.329, 24.729], [5.655, 0.597, 19.58], [0.346, 0.515, 19.874], [5.249, 0.579, 25.16], [2.985, 2.335, 20.995], [8.056, 0.58, 25.093], [10.496, 0.579, 25.157], [0.69, 7.622, 19.64], [2.536, 1.006, 16.769], [8.059, 4.081, 25.106], [4.436, 9.458, 19.327], [6.679, 0.58, 23.628], [8.09, 2.337, 23.145], [8.114, 9.444, 21.005], [0.319, 5.831, 23.344], [10.501, 4.077, 25.159], [1.707, 0.611, 21.506], [1.433, 0.579, 23.635], [9.348, 5.827, 24.731], [7.03, 9.563, 19.35], [9.783, 6.173, 19.989], [6.682, 7.58, 23.627], [4.23, 0.706, 21.104], [3.151, 5.827, 21.003], [1.819, 5.804, 19.423], [1.692, 7.561, 21.458], [2.841, 2.326, 23.154], [8.175, 5.705, 21.053], [5.564, 2.33, 23.34], [8.297, 2.302, 21.0], [9.384, 4.051, 21.292], [5.417, 2.478, 13.719], [6.096, 9.03, 16.746], [10.509, 0.306, 17.906], [0.951, 8.098, 13.877], [7.551, 6.646, 14.393], [0.134, 4.641, 14.338], [0.55, 9.485, 15.512], [6.609, 6.587, 17.023], [5.779, 0.184, 14.669], [6.882, 8.562, 12.643], [9.7, 2.345, 19.506], [2.948, 8.656, 14.687], [7.921, 0.485, 16.127], [4.344, 2.497, 19.215], [7.5, 3.064, 16.579], [8.139, 10.17, 13.645], [6.164, 4.714, 13.945], [9.843, 2.504, 15.489], [5.517, 0.889, 17.41], [8.232, 4.876, 17.355], [8.899, 5.473, 15.472], [4.427, 8.261, 13.129], [2.374, 9.349, 16.644], [8.592, 8.52, 14.923], [9.517, 9.155, 16.849], [4.701, 2.965, 15.572], [5.612, 7.584, 19.312], [2.175, 5.886, 17.084], [2.426, 3.747, 17.068], [0.678, 2.294, 17.206]]}, "notes_on_the_results": {"known_limit": "Where our DFT code holds a lanthanide's 4f shell in the core, it uses pslibrary's PAW files with an added f projector. That projector was set by agreement with VASP, so a repeat in VASP isn't wholly independent. "}, "run_times": ["melt and quench of 2 cells with the learned potential PET-MAD, 64 runs (174 atoms): 2,479 to 5,408 s each on 4 vCPUs (AMD EPYC, Intel Xeon).", "r²SCAN relaxation in our DFT code, 127 runs (174 atoms): 151 to 1,354 s each on 16 vCPUs (AMD EPYC, Intel Xeon).", "HSE06 single point in our DFT code, 4 runs (174 atoms): 646 to 1,273 s each on 16 vCPUs (AMD EPYC, Intel Xeon)."]}